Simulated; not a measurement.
{"material": "amorphous SiO₂/largely crystalline HfO₂ with an oxide layer of 50% Al and 50% Lu", "family": "dipole layers between amorphous silica and largely crystalline hafnia", "design": {"dopant": "Al", "codopant": "Lu", "share": 50}, "added_cations_1e14_per_cm2": {"Al": 3.63, "Lu": 3.63}, "method": "Learned potentials made this structure. NEP89 quenched the two films, and PET-MAD relaxed them, and then, with every mass set to 25 u, melted the middle of the stack at 5000 K, held it at 3200 K for 4.5 ps, cooled it to 1400 K in 9 ps and then to 100 K, and relaxed it. r²SCAN at 500 eV (PAW, Γ point, dipole correction) then relaxed it for up to 12 steps, towards 0.12 eV/Å. Atoms tagged 0 stayed where the potentials put them, and those tagged 2 moved as one body. The undoped stacks' and crystalline oxides' values were calculated beforehand in the DFT code, with the same PAW files. A threshold shift is the vacuum step of a blank, which is the same stack with a layer of HfO₂, less this stack's.", "check_against_measurements": "This method missed its check: for six elements, differences between mean shifts were 0.32 V off, where 0.25 was allowed and predicting no change gives 0.44. That supports a large change's direction, and not its size. The other quantities are unchecked. Measured with Al alone, in other stacks: +40 mV for each 10¹⁴/cm² (Suarez-Segovia et al., IEEE Electron Device Letters), and +0.12 V for 0.56 nm of its oxide (Zheng et al., IEEE Transactions on Electron Devices, 2022). No measured shift was compared for Lu.", "limits": "There is no silicon channel, gate metal or fixed charge, and the layer was put at the interface by hand. The potentials have no explicit long-range electrostatics. PET-MAD's energies favour large dipoles more than r²SCAN's do, so it probably exaggerates differences between layers. The slab's free faces can set its gap. The melt's height is fixed by an assumed volume for each oxide, which the added thickness mostly repeats.", "note": "This is one small glass. Its step scatters from glass to glass by 0.6 to 1.2 V, depending on the layer, so only the mean of many is a prediction. A state's shares are as the DFT code divides it among the atoms, and another division would give other shares.", "zero_of_the_shifts": "The blank only adds HfO₂ to HfO₂, which should shift nothing, yet its vacuum step lies 0.26 ± 0.05 V from that of the stack with no layer, for an unknown cause. So the zero of these shifts is unsure by about that much, and those from the blank were mostly more negative than the measured ones. This layer's mean shift is negative from the blank and positive from the stack with no layer, so the calculation doesn't show which way it moves a threshold.", "threshold_shift_of_all_cells_V": {"mean": -0.135, "standard_error": 0.084, "cells": 128, "mean_from_the_stack_with_no_layer": 0.13}, "r2SCAN": {"vacuum_step_hafnia_less_silica_eV": -1.105, "slab_gap_eV": 4.083, "highest_filled_state_shares": {"O": 0.72, "Si": 0.01, "Hf": 0.01, "Lu": 0.26, "Al": 0.0}, "lowest_empty_state_shares": {"O": 0.41, "Si": 0.0, "Hf": 0.57, "Lu": 0.01, "Al": 0.01}, "threshold_shift_V": -0.686, "largest_force_left_eV_per_angstrom": 0.275, "dopants": {"Al": {"effective_coordination_number": 3.99, "oxygen_bond_angstrom": 1.78, "share_of_its_oxygens_on_Si": 0.31, "share_of_its_oxygens_on_Hf": 0.62}, "Lu": {"effective_coordination_number": 4.67, "oxygen_bond_angstrom": 2.156, "share_of_its_oxygens_on_Si": 0.41, "share_of_its_oxygens_on_Hf": 0.47}}, "Si_O_Si_bridges": 44, "oxygens_on_one_Si": 8, "O_O_bonds": 0}, "structure_from_the_learned_potentials": {"cell_angstrom": [10.5, 10.5, 29.0], "elements": "O O Si O Si O Si O O O O Si O Si O O Si O O O O O O Si O O O O Si O O O Si Si Si O O Si O O Si O Si O O Si Si O O Si O Si Si O Si Si O O O O O O O O O O O Si O O Si Si Hf O O Hf O Hf Hf O O O O O O Hf O Hf O O O O O Hf Hf O Hf Hf O O Hf Hf O O Hf Hf Hf O O Hf O Hf O O O O O O Hf Hf O O O Hf O Hf O O O O O O O O O O O O Hf O O O Hf Hf O O Lu O Al O O O O Al O O Al O Al Lu Lu Lu O O", "tags": "11100011000100101010111111001111011110100100110001010000101110011011010122222211221222221121222212211121121121211122221212121121112111112112112111111111111111111111", "positions_angstrom": [[7.336, 3.011, 10.514], [0.94, 4.472, 8.514], [0.389, 6.984, 13.186], [10.055, 2.446, 9.118], [4.059, 4.326, 6.168], [10.076, 6.903, 7.96], [3.338, 6.911, 12.916], [8.678, 3.035, 12.845], [9.13, 8.247, 6.081], [6.52, 6.773, 7.923], [8.006, 0.011, 6.013], [4.413, 8.921, 10.757], [5.602, 4.932, 6.102], [1.937, 6.441, 5.86], [0.438, 9.908, 11.621], [5.473, 0.71, 6.751], [6.101, 5.609, 12.031], [7.048, 4.171, 8.155], [7.208, 6.754, 12.384], [9.766, 10.467, 7.866], [8.889, 0.533, 10.393], [5.329, 7.983, 9.801], [3.379, 9.9, 9.937], [3.315, 1.031, 9.68], [2.984, 4.442, 10.17], [9.882, 7.134, 11.885], [3.003, 5.303, 5.322], [2.064, 6.485, 7.485], [9.377, 10.32, 11.748], [6.344, 4.162, 12.765], [0.584, 3.874, 11.048], [4.61, 5.98, 12.548], [3.913, 1.186, 6.595], [8.359, 7.616, 11.596], [7.443, 4.38, 9.693], [5.535, 9.816, 11.496], [1.845, 6.327, 12.725], [9.46, 9.825, 6.376], [6.369, 5.364, 10.438], [7.665, 1.368, 8.208], [1.809, 9.397, 6.118], [8.017, 7.683, 9.983], [6.841, 5.403, 7.1], [6.835, 9.361, 8.127], [8.299, 9.151, 12.078], [10.363, 3.941, 9.61], [6.793, 7.977, 8.982], [0.389, 10.054, 5.592], [3.007, 0.001, 5.885], [5.217, 0.827, 11.946], [3.948, 2.685, 5.876], [2.4, 5.175, 8.804], [1.074, 7.456, 8.321], [0.328, 6.162, 5.555], [9.141, 1.09, 8.882], [9.542, 6.713, 6.433], [2.598, 3.225, 12.616], [3.537, 4.511, 7.649], [4.598, 1.55, 10.605], [6.601, 1.515, 12.402], [1.773, 6.732, 9.628], [3.166, 1.264, 8.04], [1.465, 8.93, 7.68], [9.005, 4.839, 9.739], [3.556, 8.219, 11.976], [2.218, 7.992, 5.356], [9.562, 0.433, 13.322], [7.289, 2.948, 12.125], [8.254, 5.712, 6.32], [2.124, 1.896, 10.338], [6.946, 0.243, 7.257], [2.139, 3.372, 11.103], [9.884, 8.846, 23.24], [2.88, 2.348, 21.672], [8.129, 4.752, 23.667], [8.132, 0.938, 22.152], [9.878, 2.351, 21.669], [4.631, 0.938, 22.155], [4.702, 5.081, 18.359], [8.141, 1.225, 20.01], [2.88, 7.596, 21.655], [1.132, 9.99, 23.672], [8.135, 8.931, 19.913], [8.135, 9.995, 23.673], [9.882, 5.069, 21.853], [6.382, 8.847, 23.244], [6.38, 10.323, 21.863], [1.134, 6.184, 22.135], [8.124, 3.754, 19.378], [1.761, 0.354, 14.478], [4.628, 9.994, 23.678], [5.974, 3.546, 17.719], [9.887, 7.597, 21.652], [2.882, 3.602, 23.253], [6.381, 3.605, 23.248], [8.13, 2.309, 23.624], [2.924, 2.502, 19.568], [9.88, 3.603, 23.251], [9.883, 10.323, 21.857], [4.197, 2.575, 15.344], [4.748, 10.462, 18.106], [6.006, 3.623, 15.759], [4.633, 2.307, 23.629], [4.722, 3.709, 19.89], [6.375, 7.764, 19.51], [1.132, 0.937, 22.151], [9.917, 2.584, 19.439], [1.182, 6.432, 19.833], [1.132, 7.548, 23.611], [9.876, 7.73, 19.508], [1.132, 4.746, 23.669], [1.214, 4.997, 18.285], [1.158, 8.951, 19.812], [4.491, 8.959, 19.44], [6.382, 5.07, 21.847], [8.135, 7.554, 23.606], [6.377, 2.349, 21.668], [2.884, 5.067, 21.855], [2.84, 7.795, 19.417], [8.132, 6.187, 22.133], [2.96, 3.932, 18.119], [4.633, 4.751, 23.669], [8.166, 6.484, 20.079], [2.882, 8.845, 23.243], [1.091, 1.172, 19.995], [8.143, 10.31, 18.487], [1.128, 2.304, 23.625], [4.587, 6.481, 19.956], [6.64, 1.703, 15.188], [6.508, 9.085, 17.961], [6.384, 7.6, 21.654], [9.826, 9.107, 17.998], [1.153, 3.662, 19.862], [2.85, 1.006, 18.119], [6.467, 1.056, 18.075], [9.834, 1.079, 18.028], [4.635, 7.553, 23.606], [4.489, 10.274, 16.028], [6.382, 2.514, 19.521], [2.882, 10.321, 21.859], [10.287, 3.724, 17.763], [4.678, 1.174, 19.931], [4.632, 6.186, 22.134], [1.037, 10.374, 18.404], [4.685, 5.195, 16.153], [6.569, 6.118, 18.244], [2.728, 9.195, 15.402], [4.355, 0.732, 13.318], [8.156, 5.382, 18.691], [1.587, 5.27, 16.194], [7.958, 3.99, 15.606], [3.379, 7.211, 14.61], [0.882, 8.422, 13.92], [3.151, 6.022, 16.005], [9.662, 6.166, 18.077], [3.157, 6.539, 17.792], [0.676, 10.07, 13.35], [2.334, 9.02, 17.474], [5.022, 1.062, 14.913], [8.791, 2.042, 14.593], [2.206, 2.479, 14.46], [9.982, 4.735, 15.694], [0.196, 2.891, 14.997], [10.092, 6.144, 14.25]]}, "structure_after_r2SCAN": {"cell_angstrom": [10.5, 10.5, 29.0], "elements": "O O Si O Si O Si O O O O Si O Si O O Si O O O O O O Si O O O O Si O O O Si Si Si O O Si O O Si O Si O O Si Si O O Si O Si Si O Si Si O O O O O O O O O O O Si O O Si Si Hf O O Hf O Hf Hf O O O O O O Hf O Hf O O O O O Hf Hf O Hf Hf O O Hf Hf O O Hf Hf Hf O O Hf O Hf O O O O O O Hf Hf O O O Hf O Hf O O O O O O O O O O O O Hf O O O Hf Hf O O Lu O Al O O O O Al O O Al O Al Lu Lu Lu O O", "tags": "11100011000100101010111111001111011110100100110001010000101110011011010122222211221222221121222212211121121121211122221212121121112111112112112111111111111111111111", "positions_angstrom": [[7.371, 3.003, 10.505], [0.983, 4.45, 8.5], [0.72, 7.202, 12.91], [10.055, 2.446, 9.118], [4.059, 4.326, 6.168], [10.076, 6.903, 7.96], [3.589, 6.951, 12.739], [8.895, 2.89, 12.686], [9.13, 8.247, 6.081], [6.52, 6.773, 7.923], [8.006, 0.011, 6.013], [4.537, 8.989, 10.643], [5.602, 4.932, 6.102], [1.937, 6.441, 5.86], [0.61, 10.132, 11.442], [5.473, 0.71, 6.751], [6.369, 5.653, 12.016], [7.048, 4.171, 8.155], [7.507, 6.759, 12.36], [9.766, 10.467, 7.866], [8.878, 0.548, 10.393], [5.326, 7.921, 9.746], [3.442, 9.948, 9.908], [3.346, 1.073, 9.651], [3.059, 4.504, 10.128], [10.158, 7.264, 11.632], [3.003, 5.303, 5.322], [2.064, 6.485, 7.485], [9.536, 10.381, 11.707], [6.657, 4.235, 12.83], [0.683, 3.892, 11.042], [4.861, 6.019, 12.411], [3.913, 1.186, 6.595], [8.582, 7.672, 11.512], [7.527, 4.357, 9.667], [5.764, 9.908, 11.183], [2.108, 6.379, 12.498], [9.46, 9.825, 6.376], [6.532, 5.387, 10.433], [7.665, 1.368, 8.208], [1.809, 9.397, 6.118], [8.059, 7.75, 9.949], [6.841, 5.403, 7.1], [6.835, 9.361, 8.127], [8.51, 9.172, 12.081], [10.433, 3.921, 9.614], [6.793, 7.977, 8.982], [0.389, 10.054, 5.592], [3.007, 0.001, 5.885], [5.302, 0.839, 11.763], [3.948, 2.685, 5.876], [2.422, 5.194, 8.781], [1.074, 7.456, 8.321], [0.328, 6.162, 5.555], [9.141, 1.09, 8.882], [9.542, 6.713, 6.433], [2.871, 3.302, 12.522], [3.537, 4.511, 7.649], [4.67, 1.62, 10.484], [6.546, 1.621, 12.424], [1.786, 6.75, 9.618], [3.166, 1.264, 8.04], [1.465, 8.93, 7.68], [9.077, 4.823, 9.722], [3.805, 8.342, 11.944], [2.218, 7.992, 5.356], [9.792, 0.429, 13.29], [7.455, 2.928, 12.108], [8.254, 5.712, 6.32], [2.187, 1.94, 10.34], [6.946, 0.243, 7.257], [2.254, 3.43, 11.074], [10.544, 8.804, 22.709], [3.541, 2.306, 21.14], [8.79, 4.71, 23.135], [8.793, 0.896, 21.62], [10.539, 2.309, 21.137], [5.292, 0.896, 21.623], [5.301, 5.05, 17.923], [8.827, 1.176, 19.484], [3.541, 7.554, 21.124], [1.793, 9.948, 23.141], [8.794, 8.876, 19.389], [8.796, 9.953, 23.141], [10.543, 5.027, 21.321], [7.043, 8.805, 22.713], [7.041, 10.281, 21.331], [1.794, 6.142, 21.603], [8.75, 3.706, 18.849], [2.012, 0.585, 14.343], [5.289, 9.952, 23.146], [6.506, 3.526, 17.246], [10.548, 7.555, 21.121], [3.543, 3.56, 22.722], [7.042, 3.563, 22.717], [8.79, 2.267, 23.092], [3.576, 2.441, 19.051], [10.541, 3.561, 22.719], [10.544, 10.281, 21.325], [4.78, 2.724, 14.868], [5.423, 10.43, 17.608], [6.55, 3.803, 15.274], [5.294, 2.265, 23.097], [5.349, 3.675, 19.436], [7.029, 7.72, 18.981], [1.793, 0.895, 21.619], [10.558, 2.511, 18.913], [1.791, 6.396, 19.368], [1.792, 7.506, 23.079], [10.523, 7.683, 18.973], [1.793, 4.704, 23.137], [1.864, 4.93, 17.862], [1.814, 8.928, 19.246], [5.141, 8.905, 18.915], [7.043, 5.028, 21.315], [8.795, 7.512, 23.074], [7.038, 2.307, 21.136], [3.544, 5.025, 21.323], [3.479, 7.792, 18.959], [8.793, 6.145, 21.601], [3.599, 3.864, 17.617], [5.294, 4.709, 23.137], [8.84, 6.417, 19.531], [3.542, 8.803, 22.711], [1.72, 1.116, 19.429], [8.798, 10.259, 17.966], [1.788, 2.262, 23.094], [5.242, 6.458, 19.462], [7.177, 1.867, 14.891], [7.16, 9.05, 17.452], [7.044, 7.558, 21.122], [10.477, 9.057, 17.474], [1.81, 3.615, 19.395], [3.507, 0.998, 17.589], [7.14, 1.025, 17.579], [10.454, 1.05, 17.421], [5.296, 7.511, 23.074], [5.19, 10.383, 15.58], [7.025, 2.497, 18.99], [3.542, 10.279, 21.328], [10.926, 3.686, 17.312], [5.328, 1.129, 19.411], [5.293, 6.144, 21.602], [1.692, 10.327, 17.8], [5.257, 5.34, 15.743], [7.19, 6.076, 17.748], [3.398, 9.481, 14.777], [4.508, 0.504, 13.156], [8.781, 5.319, 18.128], [2.233, 5.09, 15.685], [8.515, 4.162, 15.441], [3.736, 7.306, 14.361], [1.355, 8.614, 13.528], [3.673, 6.071, 15.644], [10.308, 6.122, 17.516], [3.628, 6.459, 17.412], [0.98, 10.284, 13.166], [3.024, 9.05, 16.868], [5.588, 1.218, 14.475], [9.314, 2.128, 14.552], [2.608, 2.756, 14.456], [10.477, 4.993, 15.384], [0.585, 3.157, 14.598], [10.412, 6.509, 14.059]]}, "run_times": ["melt and quench of 2 cells with the learned potential PET-MAD, 64 runs (164 atoms): 1,995 to 9,779 s each on 4 vCPUs (AMD EPYC, Intel Xeon).", "r²SCAN relaxation, 128 runs (164 atoms): 112 to 1,323 s each on 16 vCPUs (AMD EPYC, Intel Xeon).", "HSE06 single point, 4 runs (164 atoms): 465 to 847 s each on 16 vCPUs (AMD EPYC, Intel Xeon)."]}